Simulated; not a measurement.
{"formula": "YNi2Zn2", "space_group": "I4/mmm", "property": "Bader charges", "method": {"name": "r²SCAN, with Bader's analysis of the density", "program": "our DFT code", "known_error": "In our tests on over 100 crystals, our DFT code's and VASP's mean charges of an element differed by 0.01 e in the median, and by about 0.3 e at most, in perchlorates, where our DFT code's match a calculation with all the electrons."}, "notes": ["Sites are numbered by element in the order of the structure's list, and are given only where an element's atoms differ by 0.05 e or more.", "A Bader charge is not an oxidation state: in a salt it's usually smaller, and in an alloy it also counts how the atoms share the space.", "Our own script averages the atoms' charges, and gives any maximum of the density on a bond between two like atoms of a non-metal or metalloid to those atoms.", "Electrons between the atoms, as in an electride, count as an atom's unless the density has a maximum there."], "values": {"mean_charges_e": {"Y": 1.75, "Ni": -0.64, "Zn": -0.23}, "charges_of_unlike_sites_e": {"Ni1": -0.48, "Ni2": -0.8, "Zn1": -0.11, "Zn2": -0.35}, "mean_basin_volumes_Å3": {"Y": 15.4, "Ni": 16.1, "Zn": 15.6}}, "structure": {"cell": {"a": 3.935, "c": 20.351}, "sites": [["Y", "4e", 0, 0, 0.1284], ["Ni", "4d", 0, 0.5, 0.25], ["Ni", "4e", 0, 0, 0.4323], ["Zn", "4c", 0, 0.5, 0], ["Zn", "4e", 0, 0, 0.3158]], "relaxed_in": "r²SCAN", "starting_structure": "a calculated one from the Alexandria database"}, "ground_state": {"method": "r²SCAN", "program": "our DFT code", "energy_above_hull_meV_per_atom": 65, "magnetic_order": "none"}, "run_times": {"this_property": ["Our DFT code, r²SCAN single point with Bader charges (10 atoms, 675 k-points): 33 s on 4 vCPUs (AMD EPYC)."]}}